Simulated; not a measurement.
{"formula": "Sr2MgAs2", "space_group": "Cmc2_1", "property": "point defect", "of": {"defect": "Se on As's site", "site": ["As", "4a", 0, 0.44, 0.7966]}, "method": {"name": "HSE06 supercell at one k-point, with the atoms held where r²SCAN+rVV10 left them after a search in PBEsol, and corrected for its size", "program": "VASP 6.6.1, with our DFT code for the band gap and the permittivities, and pydefect 0.10.1 for the correction", "known_error": "Twenty donors' levels were 0.13 eV from measured ones on average, but the eight deeper than 0.1 eV were 0.3 off and the worst 1.2."}, "notes": ["Charges from +1 to −1 were calculated, in a supercell of 50 atoms whose images lie 11.6 Å apart. There, at one mean-value k-point, away from Γ, VASP relaxed eleven defect structures with PBEsol, and then, with r²SCAN+rVV10, the best at each charge that the defect held. A relaxation stops, often at its first step in the second functional, once it is predicted to gain under 4 meV more in the first or 8 meV in the second, and that gain is counted. One that runs out of steps may have up to 50 meV left. The size correction (after Kumagai and Oba) uses a static permittivity of 13.5 to 14.2 by axis. Of two sites it is on the one that is lowest at a charge of +1, by 0.05 eV in PBEsol. Its other charges were started only there, and on another site its levels may differ.", "Only the nearest neighbours are listed, so longer bonds may be left out.", "A shallow level's depth isn't the hybrid's own, since the model takes its mass and permittivity from the study in r²SCAN.", "The remaining notes are on the crystal's structure and ground state.", "The gap in r²SCAN+rVV10 is typically 20 to 30% too narrow, by our tests."], "caution": "Some of these results are doubtful; see the notes after them.", "values": {"host_band_gap_eV": 1.85, "stable_charges": [1, 0], "further_charges_may_be_stable": true, "transition_levels": [{"charges": "+1/0", "above_valence_band_eV": 1.82, "below_conduction_band_eV": 0.03, "kind": "shallow donor"}]}, "structure": {"cell": {"a": 4.438, "b": 16.758, "c": 7.66}, "sites": [["Sr", "4a", 0, 0.0366, 0], ["Sr", "4a", 0, 0.2037, 0.3339], ["Mg", "4a", 0, 0.405, 0.1493], ["As", "4a", 0, 0.1713, 0.7329], ["As", "4a", 0, 0.44, 0.7966]], "relaxed_in": "r²SCAN+rVV10", "starting_structure": "a calculated one, made by putting other elements into a structure from the Materials Project or the Crystallography Open Database and relaxing it with the learned potential PET-OMat"}, "ground_state": {"method": "r²SCAN+rVV10", "program": "our DFT code", "energy_above_hull_meV_per_atom": 0, "magnetic_order": "none"}, "notes_on_the_results": {"notes": ["VASP then ran HSE06 on two of the defect's structures and on the perfect cell, with the atoms held. Those are the states that were stable in r²SCAN or might become so, and the hybrid hasn't tested any other charge. The valence-band top is the perfect cell's highest level, moved by r²SCAN's step from its k-point to the true top, and the gap of 1.8 eV is HSE06's by our DFT code.", "As the Fermi level rises through the gap, the defect's charge goes from +1 to 0. (+1/0) is shallow: no deeper state of its electron was found, and a hydrogen-like model with a calculated band mass of 0.37 free-electron masses binds it by roughly 0.026 eV. No negative state was found to be stable in the gap.", "Counting from the valence-band top, the study from r²SCAN+rVV10's energies, in the same gap, has (+1/0) shallow, about 0.026 eV from the conduction-band bottom by a hydrogen-like model.", "At a charge of +1, it has 2 Mg at 2.85 to 2.95 Å and 6 Sr at 3.17 to 3.38 Å, where As had 2 Mg at 2.76 to 2.83 Å and 6 Sr at 3.16 to 3.29 Å.", "In HSE06 some of the charge is in a band at a charge of 0, so that state is left out.", "At a charge of −1 the extra electrons spread widely from each of the search's usual starting structures that settled in PBEsol, whose conduction band lies too low. So four distorted starting structures were relaxed again at a k-point where that band lies 0.23 eV higher. None gave a settled structure with those electrons localised in the gap. A DX centre isn't ruled out.", "These further numbers aren't settled. A state at a charge of 0 isn't counted, since some of the charge is in a band. If it is counted, then by HSE06's own states, at +1 and 0, (+1/0) lies 0.21 eV inside the conduction band. The energy of so spread an electron depends on the cell. At its one k-point, the perfect crystal's lowest empty level lies 0.46 eV above the conduction-band bottom, and the electron gains up to 0.09 eV by exchange with itself."]}, "run_times": {"this_property": ["Our DFT code, r²SCAN single point, 2 runs (10 atoms): 8 s (45 k-points) and 20 s (160 k-points) on 4 vCPUs (AMD EPYC).", "Our DFT code, r²SCAN single point with band energies, 3 runs (10 atoms): from 11 s (45 k-points, bands at 9 k-points) to 27 s (45 k-points, bands at 62 k-points) on 4 vCPUs (AMD EPYC), summing to 53 s.", "Our DFT code, HSE06 single point with band energies (10 atoms, 45 k-points, bands at 3 k-points): 84 s on 16 vCPUs (AMD EPYC).", "Our DFT code, r²SCAN DFPT Γ-point phonons, permittivity and Born charges with their ground state (10 atoms, 48 k-points, 324-point k-mesh for the density and further k-points of its own for the field's response): 1.7 min on 16 vCPUs (AMD EPYC).", "pydefect, finite-size charge corrections, 11 runs: 2 to 3 s each on 4 vCPUs (AMD EPYC), summing to 23 s.", "Its runs, timed or not, include those on the perfect crystal, and the semilocal search for the defect's structures."]}}